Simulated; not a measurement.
{"formula": "Rb3Pa2H2O5", "space_group": "I4/mmm", "property": "electric field gradients and quadrupole couplings", "method": {"name": "r²SCAN", "program": "dft", "known_error": "In our tests on 74 crystals, none a known magnet or with a U, 83 quadrupole couplings lay typically 10% from the measured ones, but small ones can be far off, and in four salts with nearly degenerate d orbitals Fe's Mössbauer splittings were mostly 1.6 to 3 times too large."}, "notes": ["The gradients are for atoms at rest. Vzz is the tensor's principal value of largest size. A coupling is the size of eQVzz/h, for the isotope's tabulated quadrupole moment Q (Stone, IAEA, INDC(NDS)-0833, 2021). A site's number counts its element's sites in the structure's order.", "Spin–orbit coupling is left out, which can move the gradients at and beside Pa. In our tests it moved some heavy elements' by next to nothing, and Bi's in Bi₂Se₃ by over half.", "The gradients are those of the magnetic state, whose order, uneven filling of the orbitals or slight distortion can give a site a gradient or an asymmetry that the structure's symmetry forbids. Where it makes a site's atoms differ, the largest is given. An NQR line leaves out the hyperfine field of that order, which would split it.", "Our tests had no ²H. Where water or a CH₃, NH₃ or NH₄ group turns, a measured coupling is an average, and can be far smaller.", "The remaining notes are on the crystal's structure and ground state.", "Few compounds of Pa have been made, so a missing competing phase is likelier than usual.", "A partly filled 5f shell has several states in r²SCAN, and a calculation can end in one that is up to 0.1 eV per atom above the lowest, with another gap and another ranking of the magnetic orders.", "r²SCAN can give a metal moments that are too large, or that the real one lacks, and can choose the wrong order."], "caution": "The crystal's structure or ground state is in some doubt; see the notes after the results.", "structure": {"cell": {"a": 4.392, "c": 23.981}, "sites": [["Rb", "2a", 0, 0, 0], ["Rb", "4e", 0, 0, 0.1856], ["Pa", "4e", 0, 0, 0.4084], ["O", "2b", 0, 0, 0.5], ["O", "8g", 0, 0.5, 0.0983], ["H", "4e", 0, 0, 0.31]], "relaxed_in": "r²SCAN", "starting_structure": "a calculated one from the Alexandria database"}, "values": {"sites": {"Rb1": {"Vzz_1e21_V_per_m2": 0.42, "asymmetry": 0.0, "Vzz_axis": "along c", "isotope": "87Rb", "quadrupole_coupling_size_MHz": 1.36, "highest_NQR_line_MHz": 0.681}, "Rb2": {"Vzz_1e21_V_per_m2": -1.69, "asymmetry": 0.0, "Vzz_axis": "along c (towards a neighbouring H)", "isotope": "87Rb", "quadrupole_coupling_size_MHz": 5.47, "highest_NQR_line_MHz": 2.73}, "Pa": {"Vzz_1e21_V_per_m2": null}, "O1": {"Vzz_1e21_V_per_m2": -0.84, "asymmetry": 0.0, "isotope": "17O", "quadrupole_coupling_size_MHz": 0.52, "highest_NQR_line_MHz": 0.156}, "O2": {"Vzz_1e21_V_per_m2": 1.97, "asymmetry": 0.22, "isotope": "17O", "quadrupole_coupling_size_MHz": 1.22, "highest_NQR_line_MHz": 0.362}, "H": {"Vzz_1e21_V_per_m2": 0.25, "asymmetry": 0.0, "isotope": "2H", "quadrupole_coupling_size_MHz": 0.017, "highest_NQR_line_MHz": 0.013}}}, "ground_state": {"method": "r²SCAN", "program": "dft", "energy_above_hull_meV_per_atom": 40, "magnetic_order": "ferromagnetic", "kind_of_order_is_decided_in_this_method": false}, "notes_on_the_results": {"notes": ["In 10²¹ V/m², Vzz comes out as +35.1 (asymmetry 0.00) at Pa. That isn't given as a value, since the f shell may be partly filled, and this calculation can't be relied on for which of its orbitals are filled.", "At O1, O2 and H, a coarser mesh of k-points may change the gradient by up to a quarter, or by 0.04 × 10²¹ V/m² where it is small.", "The remaining notes are on the crystal's structure and ground state.", "The ground state's moments on protactinium are the spins alone, without the orbital moments that spin–orbit coupling brings. The real moments on protactinium, and their order, may be quite different, or they may vanish.", "The magnetic order is undecided, since the lowest states are too close to rank with confidence.", "r²SCAN puts the filled 5f levels of protactinium too high and the empty ones too low, which can close a gap, and then makes its magnetic order unreliable. Such salts are usually insulators, so the real crystal may well have a gap."]}, "run_times": {"this_property": ["r²SCAN single point with electric field gradients, 2 runs (12 atoms, spin-polarised): 35 s (800 k-points) and 37 s (512 k-points) on 16 vCPUs (Intel Xeon)."]}}